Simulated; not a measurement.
{"formula": "La2NiCu2", "space_group": "C2/m", "property": "relaxed structure and formation energy", "method": {"name": "r²SCAN", "program": "dft", "known_error": "On alloys and other crystals with few anions or none in our tests, it missed measured formation enthalpies by 0.05 eV per atom and volumes by 1.5% on average. Its competing phases and elements may have used any of our builds. Put on one zero, their energies agreed within 0.13 meV per atom in nine of ten, but about one magnetic run in fifty ended in another state."}, "notes": ["A learned potential took the relaxation's first steps, and DFT finished it. No distortion of lower symmetry was looked for, except any that an order of spins or orbitals brings, so the crystal may be unstable against one.", "The hull is built from a list of measured and predicted phases of these elements, in the same method. Most of those were relaxed by a learned potential and then loosely by DFT, which in a few left the potential's cell as it was.", "In our tests the cohesive energies of 22 transition metals missed by 0.4 eV per atom on average, and a compound carries its elements' errors in proportion.", "The states at the Fermi level are averaged over about 0.1 eV.", "A label such as La1 counts that element's sites, in the structure's order.", "The formation energy is relative to double hcp La, ferromagnetic fcc Ni and fcc Cu.", "Our list of phases has no other structure of this formula, so none was compared."], "values": {"formation_energy_eV_per_atom": -0.216, "energy_above_hull_meV_per_atom": 7, "cohesive_energy_eV_per_atom": 4.28, "band_gap_eV": 0.0, "states_at_fermi_level_per_eV_per_atom": 0.55, "unenhanced_sommerfeld_coefficient_mJ_per_K2_per_mol_of_atoms": 1.31, "density_g_per_cm3": 7.03, "volume_Å3_per_atom": 21.9, "magnetic_order": "none", "dimensions_of_bonding": 3, "is_polar": false, "nearest_neighbours_Å": {"Ni–Cu": 2.45, "La–Ni": 2.91}, "neighbours": {"La1": "4 Ni (2 at 2.96, 1 at 3.29 and 1 at 3.34 Å), 7 Cu at 3.07 to 3.27 Å and 1 La at 3.75 Å", "La2": "2 Ni at 2.91 Å, 6 Cu at 2.98 to 3.22 Å and 8 La at 3.75 to 4.08 Å", "Ni": "3 Cu (2 at 2.45 and 1 at 2.52 Å) and 6 La at 2.91 to 3.34 Å", "Cu1": "2 Ni at 2.45 Å, 1 Cu at 2.47 Å and 6 La at 3.05 to 3.12 Å", "Cu2": "1 Ni at 2.52 Å, 1 Cu at 2.67 Å and 7 La at 2.98 to 3.27 Å"}, "lowest_mixture_of_other_formulas": [{"formula": "LaCu2", "space_group": "P6/mmm", "share_of_atoms": 0.6, "formation_energy_eV_per_atom": -0.195, "structure_is_from": "the Materials Project"}, {"formula": "LaNi", "space_group": "Cmcm", "share_of_atoms": 0.4, "formation_energy_eV_per_atom": -0.264, "structure_is_from": "the Materials Project"}], "energy_above_that_mixture_meV_per_atom": 7}, "structure": {"cell": {"a": 10.735, "b": 4.015, "c": 11.507, "beta": 117.96}, "sites": [["La", "4i", 0.0624, 0, 0.3607], ["La", "4i", 0.203, 0, 0.1178], ["Ni", "4i", 0.2641, 0, 0.6864], ["Cu", "4i", 0.3747, 0, 0.4167], ["Cu", "4i", 0.4958, 0, 0.1141]], "relaxed_in": "r²SCAN", "before_relaxation": {"source": "a calculated one from the Alexandria database", "space_group": "C2/m", "cell": {"a": 10.772, "b": 4.038, "c": 11.51, "beta": 117.67}, "sites": [["La", "4i", 0.0608, 0, 0.3603], ["La", "4i", 0.2034, 0, 0.1179], ["Ni", "4i", 0.2663, 0, 0.687], ["Cu", "4i", 0.3739, 0, 0.4177], ["Cu", "4i", 0.4929, 0, 0.1136]]}}, "notes_on_the_results": {"notes": ["The relaxed crystal is itself among the listed phases, one from Alexandria.", "No lower state came from starting with parallel or opposed spins."]}, "run_times": {"relaxation_and_ground_state": ["The learned potential PET-OMat, first guess at the structure, which DFT may not use (10 atoms): 13 s on 4 vCPUs (AMD EPYC).", "r²SCAN single point, 3 runs (10 atoms): from 18 s (180 k-points, light settings) to 41 s (48 k-points, spin-polarised) on 4 vCPUs (AMD EPYC), summing to 79 s.", "r²SCAN single point, 9 runs: from 11 s (10 atoms, 480 k-points) to 49 s (20 atoms, 90 k-points, spin-polarised, light settings) on 16 vCPUs (AMD EPYC), summing to 3.3 min.", "r²SCAN relaxation (10 atoms, 200 k-points, 5 steps): 17 s on 16 vCPUs (AMD EPYC).", "r²SCAN single point with band energies (10 atoms, 240 k-points, bands at 282 k-points): 27 s on 16 vCPUs (AMD EPYC).", "Together these used 71 vCPU-minutes."]}}